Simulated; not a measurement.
{"formula": "CdO", "space_group": "Fm-3m", "property": "relaxed structure and ground state", "method": {"name": "revPBE+D3", "program": "dft", "in_general": "The crystal is relaxed with density functional theory in a plane-wave PAW code, using revPBE+D3, with spin. That is revPBE, a GGA functional, with the D3(BJ) correction for dispersion forces. DFT starts from a learned potential's guess (PET-MAD or PET-OMat) where that lies near the starting structure, and from the starting structure too where the guess goes far. A few collinear magnetic orders are tried wherever a moment survives, and the relaxation keeps the starting symmetry unless such an order lowers it. All this is at 0 K, for perfectly ordered crystals, without zero-point energy, spin–orbit coupling or a Hubbard U."}, "structure": {"cell": {"a": 4.727}, "sites": [["Cd", "4a", 0, 0, 0], ["O", "4b", 0.5, 0.5, 0.5]], "relaxed_in": "revPBE+D3", "starting_structure": "a measured one from the Crystallography Open Database", "before_relaxation": {"space_group": "Fm-3m", "cell": {"a": 4.696}, "sites": [["Cd", "4a", 0, 0, 0], ["O", "4b", 0.5, 0.5, 0.5]]}}, "values": {"volume_Å3_per_atom": 13.2, "density_g_per_cm3": 8.08, "formation_energy_eV_per_atom": -1.026, "band_gap_eV": 0.0, "magnetic_order": "none"}, "measured": ["Measured at an unlisted temperature: a = 4.696 Å (Zhang, Physics and Chemistry of Minerals, 1999; COD 9006671). The relaxed volume is 2.0% larger."], "notes_on_the_results": {"notes": ["Relaxed CdO: space group Fm-3m, 2 atoms in the primitive cell, 13.20 Å³ per atom, 8.08 g/cm³", "Neighbours: Cd has 6 O at 2.36 Å [CdO₆ octahedron]. O has 6 Cd at 2.36 Å. The shortest Cd–Cd distance is 3.34 Å.", "Formation energy: −1.026 eV per atom, from hcp Cd (space group P6_3/mmc) and O₂ molecules.", "Magnetism: no moments. No lower state came from starting with parallel spins.", "Band gap (revPBE+D3): none, as the valence and conduction bands overlap, by at least 0.38 eV. The density of states at the Fermi level, averaged over about 0.1 eV, is 0.04 per eV per atom."]}, "run_times": {"this_calculation": ["revPBE+D3 single point, 4 runs (2 atoms): from 1 s to 3 s (both of those: 9×9×9 k-mesh, spin-polarised, light settings) on 4 vCPUs (Intel Xeon), summing to 8 s.", "revPBE+D3 relaxation, 2 runs (2 atoms): 7 s (20×20×20 k-mesh, 3 steps) and 10 s (15×15×15 k-mesh, 4 steps) on 4 vCPUs (Intel Xeon).", "revPBE+D3 single point with band energies, 3 runs (2 atoms, 12×12×12 k-mesh): from 3 s (bands at 256 k-points) to 8 s (bands at 756 k-points) on 4 vCPUs (Intel Xeon), summing to 14 s.", "s-dftd3, D3 dispersion energies at several volumes (2 atoms): 1 s on 4 vCPUs (AMD EPYC).", "Together these used 2.7 vCPU-minutes."]}}